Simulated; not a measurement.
{"formula": "La4SnSb2Te", "space_group": "I-4m2", "property": "Mössbauer parameters", "of": {"nucleus": "121Sb"}, "method": {"name": "r²SCAN+rVV10", "program": "dft", "known_error": "In our tests its isomer shifts missed 16 measured ones by 0.5 mm/s on average, and its quadrupole couplings missed 83 measured ones of various elements, three of them Sb's, by 10% in the median."}, "notes": ["The parameters are for atoms at rest. Velocities are for the γ ray of 37.13 keV. The coupling is eQVzz, for the ground level's tabulated quadrupole moment Q of −543 mb (Stone, IAEA, INDC(NDS)-0833, 2021). A site's number counts its element's sites in the structure's order.", "The isomer shift is against InSb, from the density at the nucleus by a straight line that is fitted to the measured shifts of 16 sites. In our tests that line put InSb itself at +0.47 mm/s, and not at zero. How well it ranks similar crystals hasn't been tested.", "Spin–orbit coupling is left out, which can move the gradients at and beside Sn, Sb and Te. In our tests it moved some heavy elements' by next to nothing, and Bi's in Bi₂Se₃ by over half."], "structure": {"cell": {"a": 6.525, "c": 13.05}, "sites": [["La", "4e", 0, 0, 0.2501], ["La", "4f", 0, 0.5, 0.003], ["Sn", "2a", 0, 0, 0], ["Sb", "2b", 0, 0, 0.5], ["Sb", "2c", 0, 0.5, 0.25], ["Te", "2d", 0, 0.5, 0.75]], "relaxed_in": "r²SCAN+rVV10", "starting_structure": "a calculated one from the Alexandria database"}, "values": {"sites": {"Sb1": {"isomer_shift_mm_per_s": 0.99, "quadrupole_coupling_mm_per_s": -0.74, "Vzz_1e21_V_per_m2": 1.68, "asymmetry": 0, "Vzz_axis": "along c (towards a neighbouring La)"}, "Sb2": {"isomer_shift_mm_per_s": 1.08, "quadrupole_coupling_mm_per_s": 1.73, "Vzz_1e21_V_per_m2": -3.95, "asymmetry": 0, "Vzz_axis": "along c (towards a neighbouring La)"}}, "mean_isomer_shift_mm_per_s": 1.03}, "ground_state": {"method": "r²SCAN+rVV10", "program": "dft", "energy_above_hull_meV_per_atom": 15, "magnetic_order": "none"}, "notes_on_the_results": {"notes": ["By Löwdin's projections, Sb1's valence shell holds 1.55 s and 3.88 p electrons, of which the p orbital along the axis of Vzz holds 1.29 electrons, and the two across it 1.30 each on average; Sb2's valence shell holds 1.54 s and 3.91 p electrons, of which the p orbital along the axis of Vzz holds 1.31 electrons, and the two across it 1.30 each on average. These counts move charge from anions to cations, so they compare only between sites with like neighbours, and to about 0.03 electron. In our tests an imbalance of under 0.2 electron followed the gradient poorly. In a few test crystals an s electron was worth about −19 mm/s of shift, and a p electron +1."]}, "run_times": {"this_property": ["r²SCAN+rVV10 single point with electric field gradients, 2 runs (8 atoms): 18 s (1,600 k-points) and 28 s (800 k-points) on 16 vCPUs.", "r²SCAN+rVV10 single point (8 atoms, 392 k-points): 61 s on 4 vCPUs (Intel Xeon).", "Together these used 16 vCPU-minutes."]}}